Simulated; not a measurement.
{"formula": "Bi5Cu2O12", "space_group": "C2/m", "property": "electric field gradients and quadrupole couplings", "method": {"name": "r²SCAN+U (U = 3 eV on Cu)", "program": "dft", "known_error": "In our tests on 74 crystals, none a known magnet or with a U, 83 quadrupole couplings lay typically 10% from the measured ones, but small ones can be far off, and in four salts with nearly degenerate d orbitals Fe's Mössbauer splittings were mostly 1.6 to 3 times too large."}, "notes": ["The gradients are for atoms at rest. Vzz is the tensor's principal value of largest size. A coupling is the size of eQVzz/h, for the isotope's tabulated quadrupole moment Q (Stone, IAEA, INDC(NDS)-0833, 2021, and for Bi arXiv:2503.19488). A site's number counts its element's sites in the structure's order. The gradients are calculated with harder PAW data than usual, which can change the gradients at elements other than Bi by about a tenth.", "Spin–orbit coupling is left out, which can move the gradients at and beside Bi. In our tests it moved some heavy elements' by next to nothing, and Bi's in Bi₂Se₃ by over half.", "The gradients are those of the magnetic state, whose order, uneven filling of the orbitals or slight distortion can give a site a gradient or an asymmetry that the structure's symmetry forbids. Where it makes a site's atoms differ, the largest is given. An NQR line leaves out the hyperfine field of that order, which would split it.", "The remaining notes are on the crystal's structure and ground state.", "r²SCAN+U can choose the wrong magnetic order, or give one to a crystal that really has none."], "caution": "Some of these results are doubtful; see the notes after them.", "values": {"sites": {"Bi1": {"Vzz_1e21_V_per_m2": -12.8, "asymmetry": 0.59, "Vzz_axis": "at 43° to its shortest bond (to O)", "isotope": "209Bi", "quadrupole_coupling_size_MHz": 131, "highest_NQR_line_MHz": 21.2}, "Bi2": {"Vzz_1e21_V_per_m2": -12.7, "asymmetry": 0.21, "Vzz_axis": "at 49° to its shortest bond (to O)", "isotope": "209Bi", "quadrupole_coupling_size_MHz": 130, "highest_NQR_line_MHz": 21.6}, "Bi3": {"Vzz_1e21_V_per_m2": -27.6, "asymmetry": 0.09, "Vzz_axis": "at 44° to its shortest bond (to O)", "isotope": "209Bi", "quadrupole_coupling_size_MHz": 282, "highest_NQR_line_MHz": 47.0}, "Cu": {"Vzz_1e21_V_per_m2": -2.3, "asymmetry": 0.36, "isotope": "63Cu", "quadrupole_coupling_size_MHz": 12.2, "highest_NQR_line_MHz": 6.25}, "O1": {"Vzz_1e21_V_per_m2": -13.6, "asymmetry": 0.7, "isotope": "17O", "quadrupole_coupling_size_MHz": 8.39, "highest_NQR_line_MHz": 2.33}, "O2": {"Vzz_1e21_V_per_m2": -2.35, "asymmetry": 0.48, "isotope": "17O", "quadrupole_coupling_size_MHz": 1.46, "highest_NQR_line_MHz": 0.419}, "O3": {"Vzz_1e21_V_per_m2": 9.26, "asymmetry": 0.51, "isotope": "17O", "quadrupole_coupling_size_MHz": 5.73, "highest_NQR_line_MHz": 1.64}, "O4": {"Vzz_1e21_V_per_m2": -1.87, "asymmetry": 0.76, "isotope": "17O", "quadrupole_coupling_size_MHz": 1.15, "highest_NQR_line_MHz": 0.318}}}, "structure": {"cell": {"a": 12.525, "b": 6.037, "c": 7.058, "beta": 107.58}, "sites": [["Bi", "2a", 0, 0, 0], ["Bi", "4i", 0.3142, 0, 0.6588], ["Bi", "4i", 0.3159, 0, 0.1505], ["Cu", "4h", 0, 0.2402, 0.5], ["O", "4i", 0.0015, 0, 0.6934], ["O", "4i", 0.5008, 0, 0.6861], ["O", "8j", 0.1313, 0.2384, 0.0701], ["O", "8j", 0.1651, 0.2678, 0.5873]], "relaxed_in": "r²SCAN+U (U = 3 eV on Cu)", "starting_structure": "a calculated one from the Alexandria database"}, "ground_state": {"method": "r²SCAN+U", "program": "dft", "energy_above_hull_meV_per_atom": 107, "magnetic_order": "ferromagnetic"}, "notes_on_the_results": {"notes": ["By Löwdin's projections, Bi1's p orbital along the axis of Vzz holds 0.58 electrons, and the two across it 0.55 each on average; Bi2's p orbital along the axis of Vzz holds 0.55 electrons, and the two across it 0.52 each on average; Bi3's p orbital along the axis of Vzz holds 0.59 electrons, and the two across it 0.53 each on average. These counts move charge from anions to cations, so they compare only between sites with like neighbours, and to about 0.03 electron. In our tests an imbalance of under 0.2 electron followed the gradient poorly.", "At Cu, O1, O2, O3 and O4, a coarser mesh of k-points may change the gradient by up to a quarter, or by 0.04 × 10²¹ V/m² where it is small.", "The remaining notes are on the crystal's structure and ground state.", "The electrons with a U may settle in several states, and this is the lowest that a search found in this cell.", "The crystal comes out as a metal with its U, which suits insulators: a U favours moments, and an order of charges or orbitals that would open a gap can be missed."]}, "run_times": {"this_property": ["r²SCAN+U single point with electric field gradients, 2 runs (19 atoms, spin-polarised, 800 eV cutoff): 1.9 min (336 k-points) and 23 min (784 k-points) on 16 vCPUs (AMD EPYC).", "r²SCAN+U single point (19 atoms, 384 k-points, spin-polarised): 83 s on 16 vCPUs (AMD EPYC).", "Together these used 7.1 vCPU-hours."]}}